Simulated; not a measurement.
{"formula": "Ni3PtCu", "space_group": "C2/m", "property": "Bader charges", "method": {"name": "r²SCAN, with Bader's analysis of the density", "program": "our DFT code", "known_error": "In our tests on over 100 crystals, our DFT code's and VASP's mean charges of an element differed by 0.01 e in the median, and by about 0.3 e at most, in perchlorates, where our DFT code's match a calculation with all the electrons."}, "notes": ["A Bader charge is not an oxidation state: in a salt it's usually smaller, and in an alloy it also counts how the atoms share the space.", "Our own script averages the atoms' charges, and gives any maximum of the density on a bond between two like atoms of a non-metal or metalloid to those atoms.", "Electrons between the atoms, as in an electride, count as an atom's unless the density has a maximum there.", "The values leave out spin–orbit coupling.", "The remaining notes are on the crystal's structure and ground state.", "r²SCAN can give a metal moments that are too large, or that the real one lacks, and can choose the wrong order."], "values": {"mean_charges_e": {"Ni": 0.15, "Pt": -0.62, "Cu": 0.18}, "mean_basin_volumes_Å3": {"Ni": 10.6, "Pt": 16.6, "Cu": 10.8}}, "structure": {"cell": {"a": 7.786, "b": 5.018, "c": 6.385, "beta": 107.82}, "sites": [["Ni", "4e", 0.25, 0.25, 0], ["Ni", "8j", 0.1512, 0.2485, 0.604], ["Pt", "4i", 0.4456, 0, 0.7823], ["Cu", "4i", 0.0522, 0, 0.2115]], "relaxed_in": "r²SCAN", "starting_structure": "a calculated one from the Alexandria database"}, "ground_state": {"method": "r²SCAN", "program": "our DFT code", "energy_above_hull_meV_per_atom": 113, "magnetic_order": "ferromagnetic"}, "run_times": {"this_property": ["Our DFT code, r²SCAN single point with Bader charges (10 atoms, 784 k-points, spin-polarised): 2.7 min on 16 vCPUs (Intel Xeon)."]}}